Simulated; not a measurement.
{"formula": "Sr2BiHfO6", "space_group": "P2_1/c", "property": "magnetic ground state among collinear orders", "method": {"name": "r²SCAN", "program": "dft", "known_error": "On oxides and halides that come out as metals without a U in our tests, it told rightly whether a magnet has a net moment or is an antiferromagnet in 25 of 44, and gave moments to 32 of 38 that have no magnetic order. Its competing phases and elements may have used any of our builds. Put on one zero, their energies agreed within 0.13 meV per atom in nine of ten, but about one magnetic run in fifty ended in another state."}, "notes": ["The moments are spins alone, and a site's is that within a sphere whose radius is about 0.4 of its atom's shortest bond.", "A label such as O1 counts that element's sites, in the structure's order.", "The polarisation is averaged over about 0.1 eV.", "The values leave out spin–orbit coupling.", "Without a U, r²SCAN can turn an insulating oxide or halide with moments into a metal.", "r²SCAN can give a metal moments that are too large, or that the real one lacks, and can choose the wrong order."], "caution": "Some of these results are doubtful; see the notes after them.", "structure": {"cell": {"a": 5.859, "b": 5.971, "c": 10.186, "beta": 125.04}, "sites": [["Sr", "4e", 0.2598, 0.0427, 0.7496], ["Bi", "2a", 0, 0, 0], ["Hf", "2d", 0.5, 0, 0.5], ["O", "4e", 0.1698, 0.0303, 0.2596], ["O", "4e", 0.2609, 0.6982, 0.0456], ["O", "4e", 0.3534, 0.2163, 0.0494]], "relaxed_in": "r²SCAN", "starting_structure": "a calculated one from the Alexandria database"}, "values": {"magnetic_order": "ferromagnetic", "kind_of_order_is_decided_in_this_method": false, "net_moment_μB_per_formula_unit": 0.32, "magnetisation_T": 0.025, "site_moments_μB": {"Bi": 0.04, "O1": 0.04, "O2": 0.04, "O3": 0.04}, "spin_polarisation_at_fermi_level_percent": 9, "list_of_orders": [{"order": "parallel spins", "energy_meV_per_magnetic_atom": -0.3}, {"order": "no moments", "energy_meV_per_magnetic_atom": 0}]}, "ground_state": {"method": "r²SCAN", "program": "dft", "energy_above_hull_meV_per_atom": 62}, "notes_on_the_results": {"notes": ["By their coarse meshes of k-points, the list's energies can be several meV off.", "The magnetic order is undecided, since no order with opposed spins was tried. The values are for parallel spins.", "This is the lowest state found from two collinear starts. The list's distances and energies, per Bi or O atom, are from rougher runs with fewer k-points, on the structure relaxed from parallel spins. With the full k-points, and relaxed only where that promised a gain, the best other state lies 0.3 meV per Bi or O atom higher.", "Its states at the Fermi level have no value with spin–orbit coupling, since the ground state and the further runs with it and without it don't all have the same net moment, which may or may not be the coupling's doing.", "By the formula's charges, its Bi has a partly filled s shell, so in the real crystal those ions may split into two valences, and have no moments. In our tests the lowest forms of BaBiO₃, SrBiO₃ and BiO₂ had two Bi sites and no moments."]}}